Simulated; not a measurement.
{"formula": "Fe3Ir", "space_group": "P4/mmm", "property": "plasma frequency and Fermi velocity", "method": {"name": "r²SCAN", "program": "The DFT code and BoltzTraP2 26.3.1", "known_error": "In our tests on 28 metals, its plasma frequencies missed the measured ones by 13% in the median and were mostly too high, most of all in the magnets Fe and FeSn, at 1.7 and 2.6 times the measured."}, "notes": ["BoltzTraP2 interpolated the bands from 891 irreducible k-points. The sums over the Fermi surface are at 300 K, without spin–orbit coupling. The plasma frequency is Drude's, unscreened. All electrons are taken to have one mean free path λ, which isn't calculated. Correlations that make electrons heavier are left out.", "These are the figures of the magnetic order that is given, and can change much with that order.", "The remaining notes are on the crystal's structure and ground state.", "The magnetic orders were compared without spin–orbit coupling, which is strong on Ir, and can change which is lowest.", "r²SCAN can give a metal moments that are too large, or that the real one lacks, and can choose the wrong order."], "structure": {"cell": {"a": 4.17, "c": 2.93}, "sites": [["Fe", "1a", 0, 0, 0], ["Fe", "2e", 0, 0.5, 0.5], ["Ir", "1c", 0.5, 0.5, 0]], "relaxed_in": "r²SCAN", "starting_structure": "a calculated one from the Alexandria database"}, "values": {"plasma_frequency_eV": 5.4, "rms_fermi_velocity_1e5_m_per_s": 6.41, "resistivity_times_mean_free_path_1e-16_ohm_m2": 12.5, "lowest_plasma_frequency_eV": 5.36, "highest_plasma_frequency_eV": 5.42, "resistivity_times_mean_free_path_along_best_axis_1e-16_ohm_m2": 11.6, "resistivity_times_mean_free_path_along_worst_axis_1e-16_ohm_m2": 12.9, "spin_polarisation_of_current_percent": 50}, "ground_state": {"method": "r²SCAN", "program": "dft", "energy_above_hull_meV_per_atom": 0, "magnetic_order": "ferromagnetic"}, "notes_on_the_results": {"notes": ["The plasma frequency is 5.42 eV in the ab plane and 5.36 along c, with a root mean square of 5.40.", "The resistivity times λ is 12.9 × 10⁻¹⁶ Ω m² in the ab plane and 11.6 along c, with a harmonic mean of 12.5.", "The mean plasma frequency is 4.68 eV for the majority spin and 2.69 eV for the minority spin, which add in squares. In these sums the two spins have 0.16 and 0.19 states per eV and atom, with root-mean-square velocities of 8.27 and 4.31 × 10⁵ m/s. With one relaxation time, the current's spin polarisation is 50%, in favour of the majority spin."]}, "run_times": {"this_property": ["r²SCAN single point with band energies (4 atoms, 3,872 k-points, bands at 150 k-points, spin-polarised): 31 s on 4 vCPUs (AMD EPYC).", "r²SCAN single point with band energies, 5 runs (4 atoms, 3,872 k-points, spin-polarised): from 12 s (bands at 446 k-points) to 15 s (bands at 320 k-points) on 16 vCPUs (AMD EPYC), summing to 72 s.", "BoltzTraP2, band interpolation and Boltzmann transport, 3 runs (4 atoms): from 22 s (13 bands, 150 irreducible k-points) to 23 s (14 bands, 891 irreducible k-points) on 4 vCPUs (Intel Xeon), summing to 67 s.", "Together these used 26 vCPU-minutes."]}}